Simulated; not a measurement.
{"formula": "Ag2NiAlF7", "space_group": "Imma", "property": "band gap", "method": {"name": "HSE06, without phonons or spin–orbit coupling", "program": "dft", "known_error": "In our tests on 44 magnetic insulators of 3d metals, HSE06 missed the measured gap, mostly an edge of absorption, by 0.7 eV on average, and was usually too wide."}, "notes": ["Excitations within a partly filled d shell can absorb light far below this gap.", "Coordinates of k are in the reciprocal axes of the conventional cell.", "The remaining notes are on the crystal's structure and ground state.", "r²SCAN+U can choose the wrong magnetic order, or give one to a crystal that really has none."], "values": {"band_gap_eV": 3.94, "gap_type": "indirect", "valence_top_at": "zone-boundary point k = (0.5, 0, 0.5)", "conduction_bottom_at": "Γ", "least_direct_gap_eV": 3.97, "least_direct_gap_at": "Γ", "sizes_of_the_largest_moments_within_atomic_spheres_μB": {"Ni": 1.77}}, "structure": {"cell": {"a": 7.191, "b": 10.039, "c": 7.599}, "sites": [["Ag", "4a", 0, 0, 0], ["Ag", "4c", 0.25, 0.25, 0.25], ["Ni", "4d", 0.25, 0.25, 0.75], ["Al", "4b", 0, 0, 0.5], ["F", "4e", 0, 0.25, 0.8633], ["F", "8h", 0, 0.0877, 0.2902], ["F", "16j", 0.1807, 0.111, 0.5733]], "relaxed_in": "r²SCAN+U (U = 2.4 eV on Ni)", "starting_structure": "a calculated one from the Materials Project"}, "ground_state": {"method": "r²SCAN+U", "program": "dft", "energy_above_hull_meV_per_atom": 1, "band_gap_eV": 2.36, "magnetic_order": "antiferromagnetic"}, "run_times": {"this_property": ["HSE06 single point with band energies (22 atoms, 3×3×3 k-mesh, bands at 4 k-points, spin-polarised): 55 s on 16 vCPUs (AMD EPYC)."]}}